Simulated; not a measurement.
{"formula": "LiNO3", "space_group": "R-3c", "property": "infrared spectrum", "method": {"name": "r²SCAN, from the harmonic vibrations at Γ and the Born charges", "program": "dft", "known_error": "In our tests of r²SCAN on 200 measured infrared and Raman lines of 41 crystals, half of the frequencies were within 1.6% and nine in ten within 7%, soft ones worst, but no intensity was compared with a measurement."}, "notes": ["By symmetry, the optical modes are A1g + 4Eg, seen in Raman spectra alone; 3A2u + 5Eu, seen in infrared spectra alone; and 2A1u + 3A2g, seen in neither.", "Only a few kinds of bond are examined in naming a mode's motion, so it may also stretch others.", "The lines are at their harmonic, transverse frequencies. Stability away from Γ wasn't calculated. Intensities are areas, averaged over directions and for a mole of the formula as it's written. A relative one has the largest as 100, and is null where symmetry forbids the line. Brackets give the direction of the field that is absorbed. Only the main shares of the kinetic energy are given.", "The remaining notes are on the crystal's structure and ground state.", "The gap in r²SCAN is typically 20 to 30% too narrow, by our tests."], "structure": {"cell": {"a": 4.676, "c": 14.959}, "sites": [["Li", "6b", 0, 0, 0], ["N", "6a", 0, 0, 0.25], ["O", "18e", 0.2675, 0, 0.25]], "relaxed_in": "r²SCAN", "starting_structure": "a calculated one from the Materials Project"}, "values": {"infrared_active_lines": 8, "strongest_line_cm-1": 1374, "its_intensity_km_per_mol": 1825, "total_intensity_km_per_mol": 2691, "highest_polar_longitudinal_frequency_cm-1": 1501, "lines": [{"frequency_cm-1": 137, "symmetry": "Eg", "relative_intensity": null, "raman_active": true, "kinetic_energy": "O 79%, N 21%", "motion": "shifts NO₃ groups"}, {"frequency_cm-1": 165, "symmetry": "Eu (⊥ c)", "relative_intensity": 0, "raman_active": false, "kinetic_energy": "O 96%", "motion": "turns NO₃ groups"}, {"frequency_cm-1": 173, "symmetry": "A2u (∥ c)", "relative_intensity": 2, "raman_active": false, "kinetic_energy": "O 78%, Li 22%", "motion": "turns NO₃ groups"}, {"frequency_cm-1": 220, "symmetry": "A2g", "relative_intensity": null, "raman_active": false, "kinetic_energy": "O 97%", "motion": "turns NO₃ groups"}, {"frequency_cm-1": 243, "symmetry": "A2g", "relative_intensity": null, "raman_active": false, "kinetic_energy": "O 80%, N 20%", "motion": "shifts NO₃ groups"}, {"frequency_cm-1": 253, "symmetry": "Eg", "relative_intensity": null, "raman_active": true, "kinetic_energy": "O 100%", "motion": "turns NO₃ groups"}, {"frequency_cm-1": 260, "symmetry": "A2u (∥ c)", "relative_intensity": 8, "raman_active": false, "kinetic_energy": "Li 68%, O 30%"}, {"frequency_cm-1": 300, "symmetry": "Eu (⊥ c)", "relative_intensity": 22, "raman_active": false, "kinetic_energy": "Li 91%"}, {"frequency_cm-1": 309, "symmetry": "Eu (⊥ c)", "relative_intensity": 14, "raman_active": false, "kinetic_energy": "Li 94%"}, {"frequency_cm-1": 346, "symmetry": "A1u", "relative_intensity": null, "raman_active": false, "kinetic_energy": "Li 100%"}, {"frequency_cm-1": 742, "symmetry": "Eg", "relative_intensity": null, "raman_active": true, "kinetic_energy": "O 94%", "motion": "bends NO₃ groups"}, {"frequency_cm-1": 744, "symmetry": "Eu (⊥ c)", "relative_intensity": 0, "raman_active": false, "kinetic_energy": "O 93%", "motion": "bends NO₃ groups"}, {"frequency_cm-1": 834, "symmetry": "A2u (∥ c)", "relative_intensity": 1, "raman_active": false, "kinetic_energy": "N 77%, O 23%", "motion": "bends NO₃ groups"}, {"frequency_cm-1": 835, "symmetry": "A2g", "relative_intensity": null, "raman_active": false, "kinetic_energy": "N 76%, O 24%", "motion": "bends NO₃ groups"}, {"frequency_cm-1": 1094, "symmetry": "A1u", "relative_intensity": null, "raman_active": false, "kinetic_energy": "O 100%", "motion": "stretches N–O symmetrically"}, {"frequency_cm-1": 1095, "symmetry": "A1g", "relative_intensity": null, "raman_active": true, "kinetic_energy": "O 100%", "motion": "stretches N–O symmetrically"}, {"frequency_cm-1": 1374, "symmetry": "Eu (⊥ c)", "relative_intensity": 100, "raman_active": false, "kinetic_energy": "N 71%, O 28%", "motion": "stretches N–O antisymmetrically"}, {"frequency_cm-1": 1405, "symmetry": "Eg", "relative_intensity": null, "raman_active": true, "kinetic_energy": "N 72%, O 28%", "motion": "stretches N–O antisymmetrically"}]}, "measured": ["The measured highest Raman-active phonon that isn't an LO mode is 1385 cm⁻¹, by polarised Raman spectroscopy, on a single crystal (Miller et al., The Journal of Chemical Physics, 1969).", "A measured frequency includes anharmonicity, which a harmonic one leaves out, and a mode that the measurement doesn't see can lie higher."], "ground_state": {"method": "r²SCAN", "program": "dft", "energy_above_hull_meV_per_atom": 0, "magnetic_order": "none"}, "notes_on_the_results": {"notes": ["The Born charges, as means over directions and each element's atoms, are 1.22 for Li, 2.00 for N and −1.07 for O. A line's dipole needn't follow from the mean Born charges, since their principal values run from 0.21 to 2.89 for N and from −1.99 to −0.41 for O."]}, "run_times": {"this_property": ["r²SCAN DFPT Γ-point phonons, permittivity and Born charges with their ground state (10 atoms, 108 k-points, further k-points of its own for the field's response): 13 s on 16 vCPUs (Intel Xeon)."]}}